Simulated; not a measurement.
{"formula": "Cs6TlTe4", "space_group": "P6_3mc", "property": "relaxed structure and formation energy", "method": {"name": "r²SCAN+rVV10", "program": "dft"}, "notes": ["A learned potential took the relaxation's first steps, and DFT finished it. No distortion of lower symmetry was looked for, except any that an order of spins or orbitals brings, so the crystal may be unstable against one.", "The values with spin–orbit coupling rest on a further run, with no atom moved and the spins started along c. All the others leave it out.", "Without spin–orbit coupling, which lowers free atoms of Tl, Pb, Bi and Po, the cohesive energy is too high.", "A label such as Cs1 counts that element's sites, in the structure's order.", "The formation energy is relative to bcc Cs, hcp Tl and trigonal Te.", "Our list of phases has no other structure of this formula, so none was compared.", "Its gap is called direct or indirect in the zone of the magnetic cell, which is twice as large as the crystal's primitive cell and folds its bands.", "r²SCAN+rVV10 can choose the wrong magnetic order, or give one to a crystal that really has none."], "caution": "Some of these results are doubtful; see the notes after them.", "structure": {"cell": {"a": 12.342, "c": 8.128}, "sites": [["Cs", "6c", 0.1526, 0.8474, 0], ["Cs", "6c", 0.4864, 0.5136, 0.2625], ["Tl", "2b", "1/3", "2/3", 0.6143], ["Te", "2b", "1/3", "2/3", -0.0086], ["Te", "6c", 0.1904, 0.8096, 0.5255]], "relaxed_in": "r²SCAN+rVV10", "before_relaxation": {"source": "a guess, made by putting other elements into another crystal's structure, and relaxing or resizing it with learned potentials", "space_group": "P6_3mc", "cell": {"a": 12.075, "c": 9.091}, "sites": [["Cs", "6c", 0.15, 0.85, 0], ["Cs", "6c", 0.4772, 0.5228, 0.3116], ["Tl", "2b", "1/3", "2/3", 0.6908], ["Te", "2b", "1/3", "2/3", 0.0282], ["Te", "6c", 0.1932, 0.8068, 0.5912]]}}, "values": {"formation_energy_eV_per_atom": -1.117, "energy_above_hull_meV_per_atom": 11, "cohesive_energy_eV_per_atom": 2.67, "band_gap_eV": 0.29, "gap_is_direct": false, "least_direct_gap_eV": 0.34, "density_g_per_cm3": 4.68, "volume_Å3_per_atom": 48.74, "magnetic_order": "antiferromagnetic", "kind_of_order_is_decided_in_this_method": true, "net_moment_μB_per_formula_unit": 0.0, "formation_energy_with_spin_orbit_eV_per_atom": -1.112, "band_gap_with_spin_orbit_eV": 0.26, "dimensions_of_bonding": 3, "is_polar": true, "nearest_neighbours_Å": {"Tl–Te": 3.06, "Cs–Te": 3.74}, "neighbours": {"Cs1": "5 Te at 3.74 to 4.35 Å and 4 Cs (2 at 4.19 and 2 at 4.31 Å) [distorted CsTe₅ trigonal bipyramid]", "Cs2": "6 Te at 3.82 to 4.28 Å, 1 Tl at 4.04 Å and 4 Cs (2 at 4.11 and 2 at 4.19 Å) [CsTe₆ octahedron, uneven bonds, angles 72 to 102°]", "Tl": "4 Te (1 at 3.06 and 3 at 3.14 Å) [TlTe₄ tetrahedron, angles 103 to 115°]", "Te1": "1 Tl at 3.06 Å and 9 Cs (3 at 3.86, 3 at 3.94 and 3 at 4.28 Å)", "Te2": "1 Tl at 3.14 Å and 8 Cs at 3.74 to 4.35 Å"}, "lowest_mixture_of_other_formulas": [{"formula": "Cs5Te3", "space_group": "I4/m", "share_of_atoms": 0.727, "formation_energy_eV_per_atom": -1.231, "structure_is_from": "the Materials Project"}, {"formula": "CsTlTe", "space_group": "C2/m", "share_of_atoms": 0.273, "formation_energy_eV_per_atom": -0.855, "structure_is_from": "our own calculations"}], "energy_above_that_mixture_meV_per_atom": 11}, "notes_on_the_results": {"notes": ["The hull is built from a list of measured and predicted phases of these elements, in the same method. Most of those were relaxed by a learned potential and then loosely by DFT, which in a few left the potential's cell as it was. Unlike the crystal, the competing phases and elements weren't searched for opposed orders of spins that no one atom holds, which could lower some of them.", "The crystal's relaxation moved far from the starting structure.", "Each spin is spread over several atoms or lies between them. The spin density's absolute value adds up to 1.13 μB per formula unit, and the moments within atomic spheres, without their signs, to 0.59. The state that counts as parallel spins has a net moment of 1.00 μB per formula unit.", "Spin–orbit coupling changes the gap by at most a third, and on average narrows the direct gaps by under a third of the least one, so the bands are taken not to be inverted by it. Its band edges weren't searched for again with spin–orbit coupling, so its gap with that may be too wide.", "In r²SCAN+rVV10, a gap as narrow as this crystal's is often half the real one, or less."], "on_the_method": {"known_error": "On compounds with a large volume per atom in our tests, it missed measured formation enthalpies by 0.06 eV per atom and volumes by 1.7% on average. Its competing phases and elements may have used any of our builds. Put on one zero, their energies agreed within 0.13 meV per atom in nine of ten, but about one magnetic run in fifty ended in another state."}}, "run_times": {"relaxation_and_ground_state": ["The learned potential PET-MAD, first guess at the structure, which DFT may not use (22 atoms): 18 s on 4 vCPUs (Intel Xeon).", "r²SCAN+rVV10 single point, 4 runs (22 atoms, 12 k-points): from 24 s (light settings) to 59 s (spin-polarised) on 4 vCPUs (Intel Xeon), summing to 2.7 min.", "r²SCAN+rVV10 single point, 4 runs (spin-polarised, light settings): from 19 s (22 atoms, 12 k-points) to 51 s (44 atoms, 6 k-points) on 16 vCPUs (Intel Xeon), summing to 2.4 min.", "r²SCAN+rVV10 relaxation, 4 runs (22 atoms): from 47 s (96 k-points, 4 steps) to 1.9 min (45 k-points, spin-polarised, 7 steps) on 16 vCPUs, summing to 5.1 min.", "r²SCAN+rVV10 single point, 5 runs (spin-polarised, light settings): from 1.9 min (44 atoms, 2×2×2 k-mesh) to 4.1 min (44 atoms, 8 k-points) on 4 vCPUs (Intel Xeon), summing to 14 min.", "r²SCAN+rVV10 single point, 8 runs (44 atoms, spin-polarised): from 1.8 min (36 k-points) to 7.9 min (40 k-points) on 16 vCPUs (Intel Xeon), summing to 33 min.", "r²SCAN+rVV10 relaxation (44 atoms, 40 k-points, spin-polarised, 2 steps): 8.0 min on 16 vCPUs (Intel Xeon).", "r²SCAN+rVV10 single point with band energies, 3 runs (44 atoms, spin-polarised): from 69 s (6 k-points, bands at 13 k-points) to 6.8 min (40 k-points, bands at 39 k-points) on 16 vCPUs (Intel Xeon), summing to 14 min.", "r²SCAN+rVV10+SOC single point with band energies (44 atoms, 6 k-points, bands at 13 k-points): 86 min on 32 vCPUs (Intel Xeon).", "Together these used 64 vCPU-hours."]}}